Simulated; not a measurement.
{"film": "amorphous In–Zn oxide (In:Zn = 1:1)", "defect": "a proton", "series": "Protons in whole cells of amorphous In–Ga–Zn oxides, from film to film", "method": "Plane-wave PAW DFT in our DFT code, at the one k-point (¼, ¼, ¼) and at the film's own fixed lattice. r²SCAN found the structures, with the middle of a smooth cutoff at 330 eV in the searches and then at 540 eV. HSE06, DD-PBE0 and HISS are single points at those structures, at 510 eV. DD-PBE0 has 1/ε∞ = 0.248 of exact exchange, by the film's calculated ε∞, and HISS is a double range-separated hybrid. An even number of electrons was relaxed without spin, and then tested for a lower magnetic state in r²SCAN, but not in the hybrids. \"HSE06, relaxed\" has each structure converged again in HSE06. The search alone was at the k-point (½, ½, ½). A site is named by the metals about its O in the perfect film. The proton was relaxed from three starts on every O, and from more on the lower ones, with no anneal of the film. The hydride was relaxed in holes throughout the cell, and again about the lowest. A minimum or a hop wasn't kept if its atoms that move over 0.5 Å are 20 or more, and form a chain across the cell, and so join their own images. A glass can relax for good when it's disturbed. So at low or limiting minima the defect was undone and the film relaxed, and any gain of over 0.05 eV was added back there, and at each minimum that is nearer to that film than to the first. That test can miss a gain, so a low site may still owe some of its depth to one. It can also find a gain that a form hadn't taken, which puts that form too high. At −1, H was also searched throughout the cell as a hydroxyl beside two electrons that metals trap, mostly by drawing two metals together as the O between them made way. That search was at (¼, ¼, ¼), and passed over any form whose undoing left the glass itself lower. Each such form has its own correction for images. It had no hops, so how fast it arises is unknown. The table's energies are r²SCAN single points at 540 eV on the search's structures. An O's lowest minimum may also be one that the search for hops came upon, and the low sites were searched hardest. The cell's lowest were relaxed again at 540 eV. A linear fit of ours, of the hybrids' energies to interatomic distances, then picked any further minima of charge +1 that a hybrid might put under the lowest, and up to three of those were converged too. One was passed over if it lay in another relaxed film, or if its own or a neighbour's undoing showed a gain in r²SCAN, or by that fit one of over half its depth in a hybrid. No value is the fit's. A formation energy has the Fermi level at the same method's conduction edge, with the atoms at rest, counts O from ½O₂ and H from ½H₂, and has Kumagai and Oba's correction for a charge's images, as the mean over the cell's converged structures at that charge. The level is the Fermi level at which the lowest forms that were found at the two charges tie, wherever they lie in the cell. It's counted from that edge, so one in the gap is negative. Lengths, charges and harmonic wavenumbers are r²SCAN's. In, Ga and Zn count as bonded to O within 2.65, 2.35 and 2.5 Å, and to H within 2.45, 2.2 and 2.25. A bond to O is broken or made if it passes that by 0.15 Å on both sides.", "film's_making": "The film is modelled by 7 cubic, periodic and stoichiometric cells of 162 atoms, with no surface and no hydrogen of their own. A learned potential cooled each from a melt, at 10 K/ps from 1,900 to 700 K, at no pressure. 5 more of this film's cells were dropped for beginning to crystallise. r²SCAN relaxed the cells to zero pressure, though a cube keeps a shear stress of about 1 GPa, and aged them: it put a vacancy (neutral, and +2) or a proton at each O, or a hydride beside each metal atom, relaxed, undid that and relaxed again, and kept any form that was over 0.04 eV lower with no O–O or metal–metal bond. A wider search can still find lower ones. A sputtered or ALD film isn't made so, and its structure may differ.", "known_errors": "In six cells of different compositions, r²SCAN's search for the proton went on with more starts at every O and about 70% more hops, which lowered the lowest site in one, by 0.06 eV. An anneal by a learned potential, of 32 ps at up to 900 K, then led to a deeper site in two, by 0.12 and 0.18 eV (9 and 15% of the long-range barrier), or in all six, by up to 0.5, if changes that span the cell count. None of those cells was of lowered density. Some of a site's depth in a hybrid may be a gain of the film's that r²SCAN lacks. The remaining tests were of defects at single sites in such films. Forms in five compositions were relaxed again in cells eight times as large, in r²SCAN at the lower cutoff and with no new search. Some bare vacancies then gave their electrons to the band, and fell by 0.4 to 1.5 eV (30% of r²SCAN's gap or more), so the small cell can hold forms that a film wouldn't. They were all three neutral ones whose filled level lay within 0.3 eV of the conduction edge, three of 13 from there to 0.7, and seven of nine at +1 within 0.6, but none of 13 deeper forms. With electrons kept at the defect, 39 levels moved by 0.05 eV (root mean square; 4% of that gap), and 81 formation energies by 0.06, but 20 others, in which more than five atoms move over 0.5 Å, by 0.18 (15%). At the same structures, 16 r²SCAN levels differed in VASP by 0.04 eV, and 40 formation energies by 0.07 (root mean squares; 3 and 5% of the gap). From each method's conduction edge, 29 levels lay on average 0.57 eV higher in r²SCAN than in the RPA with G₀W₀'s edge, and 0.40 higher in HSE06 (19 and 14% of G₀W₀'s gap). DD-PBE0's and HISS's differed from the RPA's by 2 and 5% of it (root mean squares), though their gaps are 17% wider. Those tests were made before the hydroxyl was searched at −1. With about twice the starts its energy stayed within 0.05 eV at 17 of 24 sites, fell at six, by up to 0.3 eV (about 25% of r²SCAN's gap), and rose at one, by 0.4. A site then also starts from the whole cell's other minima, which lowered about one in eight, by a median of 0.3 eV and up to 1.2. Others may be missed by as much. In cells eight times as large, 20 forms with two electrons trapped beside one H were relaxed again too. Five of the nine whose filled level lay over r²SCAN's conduction edge or within 0.3 eV of it gave them to the band, but none of 11 deeper ones. With their electrons kept, their levels moved by 0.05 eV (root mean square; 3% of r²SCAN's gap). With the hydroxyl, 13 r²SCAN levels differed in VASP by 0.02 eV (2% of the gap), and 11 lay on average 0.57 eV over the RPA's, HSE06's 0.36 over, DD-PBE0's 0.04 under and HISS's 0.06 over (19, 12, 1 and 2% of G₀W₀'s gap). The correction for images puts its whole charge at the H, which by a model of two point charges lowers its level by about 0.02 eV.", "lab_check": "We found no measured thermodynamic level or formation energy of this defect in an amorphous film, so those and their trends with composition are unchecked. r²SCAN and HSE06 make H a shallow donor in crystalline ZnO, In₂O₃ and β-Ga₂O₃, as H or muonium is observed to be, while DD-PBE0 and HISS put its (+1/−1) level 0.3 eV under β-Ga₂O₃'s conduction edge. In dense amorphous InGaZnO₄ each method makes the lowest H⁺ stabler than the lowest H⁻ up to the conduction edge, in all eight cells, and in HSE06 no neutral atom was stable at any of 58 sites, as measured carriers and muons imply. A hydroxyl beside two trapped electrons, which was searched after that check, is stabler than the cell's lowest H⁺ at the edge in one of them in DD-PBE0 and HISS, and in none in r²SCAN or HSE06. With no bar set, H⁻'s filled level there (at the 50 or so sites where it stood out from the valence band) was on average 27% shallower in HSE06 than a measured state that grows with H but may be OH's, and 3 to 6% deeper in HISS and DD-PBE0. Five of hydrogen's harmonic wavenumbers in crystalline ZnO and In₂O₃ were 5.3% from measured ones in r²SCAN (root mean square, with the stretches' anharmonicity taken out), which just misses our bar of 5%. HSE06's gap of amorphous InGaZnO₄ is 21% under measured ones, and DD-PBE0's and HISS's are 8 to 9% over.", "cell": {"name": "cell 4", "atoms": "In36 Zn36 O90", "side_Å": 12.76, "film's_density_g/cm³": 6.32, "defects_per_cm³": "5e+20"}, "table_in_r²SCAN": {"columns": "the O and its metals; and at its lowest minimum, H's distances to that O and to the next in Å, the furthest move of an atom of the film in Å, and the energy. Energies are in eV, over the table's lowest.", "rows": ["72 In3Zn 0.973 2.09 0.5 0.79", "73 In2Zn2 1.007 1.77 0.5 1.37", "74 In2Zn2 1.013 1.56 1.2 0.81", "75 Zn4 0.997 1.84 0.5 1.80", "76 In2Zn2 0.970 2.16 0.7 1.38", "77 In3Zn 0.986 1.85 0.3 1.29", "78 InZn3 0.991 1.84 1.8 0.70", "79 In3Zn 0.993 1.73 0.6 1.35", "80 In4 0.974 2.27 0.4 1.32", "81 InZn3 0.973 2.57 0.4 1.68", "82 InZn3 1.043 1.50 1.1 0.93", "83 In2Zn 0.966 2.28 1.4 0.52", "84 In2Zn 0.982 1.97 0.4 0.85", "86 In3Zn 0.992 1.83 0.6 0.90", "87 InZn3 0.978 1.90 0.6 0.59", "88 In2Zn 0.986 1.90 0.6 0.49", "89 In3Zn 1.001 1.62 0.6 1.40", "90 In4 0.994 1.83 1.0 1.92", "91 In2Zn3 0.991 1.72 3.9 0.00", "92 In3 1.011 1.62 1.0 0.70", "93 In4 1.050 1.43 0.7 0.83", "94 In3Zn 0.986 1.73 0.6 0.66", "95 In4 0.985 1.85 0.4 1.37", "96 Zn4 0.987 1.82 0.9 1.15", "97 In3Zn 0.996 1.72 0.4 1.42", "98 In2Zn2 0.986 1.80 0.7 1.65", "99 In3 0.998 1.87 1.0 1.17", "100 In2Zn2 0.970 2.20 1.3 0.94", "102 In4 0.979 2.01 0.4 1.35", "103 InZn3 0.987 1.85 1.1 1.10", "104 In3Zn 1.011 1.61 0.4 1.95", "105 In2Zn2 1.062 1.43 0.7 0.67", "106 In2Zn 0.979 1.89 1.3 0.26", "108 In3Zn 1.033 1.48 0.5 0.85", "109 In4 1.015 1.58 0.5 1.68", "110 In3Zn 1.013 1.59 1.1 1.29", "111 In3 0.976 2.21 1.0 1.01", "112 In4 0.971 1.96 1.3 1.18", "113 In2Zn2 0.996 1.73 1.0 0.74", "114 InZn2 1.007 1.65 1.0 0.89", "115 InZn2 0.971 2.32 0.3 0.81", "116 In3Zn 0.967 2.56 0.9 1.10", "117 InZn2 0.972 2.54 0.2 0.91", "118 InZn2 0.970 2.42 0.4 0.23", "119 In3Zn 0.993 1.79 0.6 0.40", "120 InZn3 0.988 1.91 0.5 1.06", "121 In2Zn2 0.978 1.82 0.9 1.55", "122 In3 0.993 1.68 0.8 0.41", "123 In3Zn 0.987 1.76 0.7 1.09", "124 In2Zn2 0.972 2.17 0.8 1.51", "125 In4 0.986 1.93 0.7 0.90", "126 In4 0.977 2.03 0.4 1.03", "127 In3Zn 1.003 1.67 0.5 1.34", "129 In2Zn2 0.987 1.77 0.8 1.12", "131 In2Zn3 0.989 1.70 0.7 1.33", "132 In2Zn2 1.007 1.65 0.6 1.71", "134 In3Zn 0.966 2.65 0.7 1.41", "136 InZn3 1.025 1.58 1.8 0.88", "137 In2Zn2 1.044 1.49 1.1 1.14", "138 In2Zn2 0.987 1.87 1.7 1.14", "139 In2Zn3 0.975 2.10 0.2 1.42", "141 InZn3 1.000 1.78 1.2 1.23", "142 In3Zn 1.052 1.45 0.5 0.91", "143 In3Zn 1.011 1.58 1.0 1.26", "144 In3Zn 0.987 1.93 0.3 1.79", "145 InZn3 1.021 1.59 2.0 0.04", "146 In3Zn 1.007 1.66 0.9 0.76", "147 In2Zn2 1.020 1.49 2.0 1.28", "148 In3Zn2 0.981 1.98 1.0 0.90", "149 In2Zn2 0.970 2.38 0.6 1.26", "150 In3Zn 0.969 2.28 0.4 0.85", "151 In2Zn2 0.969 2.32 1.8 0.57", "152 In2Zn2 0.967 2.31 1.0 0.85", "153 InZn3 0.982 2.06 2.1 1.14", "154 InZn2 1.005 1.75 0.8 0.84", "155 In3Zn 0.970 2.33 0.6 0.98", "156 InZn3 0.978 2.14 1.3 0.72", "157 In2Zn2 0.978 1.94 1.2 1.18", "158 In3Zn 0.971 2.18 0.6 0.66", "159 InZn3 1.004 1.58 0.6 1.32", "161 InZn3 1.018 1.50 1.3 0.63"], "mean_eV": 1.04, "standard_deviation_eV": 0.41, "mean_by_metals_eV": {"In2Zn": "0.53 at 4 sites", "InZn2": "0.73 at 5 sites", "In3": "0.82 at 4 sites", "In2Zn3": "0.92 at 3 sites", "InZn3": "0.94 at 15 sites", "In2Zn2": "1.10 at 21 sites", "In3Zn": "1.14 at 23 sites", "In4": "1.27 at 10 sites"}}, "O_on_which_no_minimum_was_kept": {"InZn3": 1, "In2Zn2": 1}, "cell's_gap_eV": {"r²SCAN": 0.91, "HSE06": 1.94, "DD-PBE0": 2.61, "HISS": 2.85, "HSE06, relaxed": 2.01}, "lowest_at_charge_+1": [{"site": "O 91 (In2Zn3)", "its_metals_in_the_perfect_film_(and_how_many_O_each_has)": "Zn at 1.93 Å (4 O), Zn at 2.04 Å (4 O), In at 2.22 Å (6 O), Zn at 2.26 Å (5 O), In at 2.55 Å (6 O)", "hydrogen_is": "a hydroxyl", "hydrogen": [{"nearest_O_Å": 0.991, "next_O_Å": 1.72, "between_those_O_Å": 2.7, "nearest_O's_metals": "Zn at 1.99 Å (4 O), Zn at 2.04 Å (5 O), In at 2.33 Å (6 O)", "Bader_charge_e": 0.61}], "H's_wavenumbers_cm⁻¹": [3198, 1152, 974], "film's_change": {"furthest_move": "Zn by 3.88 Å", "move_over_0.5_Å": "5 Zn, 3 O and 1 In", "bonds_broken": "1 In–O and 7 Zn–O", "bonds_made": "7 Zn–O"}, "formation_energy_eV": {"r²SCAN": -1.79}, "notes": ["Here or in a minimum beside it the film itself has relaxed for good, for which 0.18 eV, from the search, was added to every method's energy."]}, {"site": "O 91 (In2Zn3)", "its_metals_in_the_perfect_film_(and_how_many_O_each_has)": "Zn at 1.93 Å (4 O), Zn at 2.04 Å (4 O), In at 2.22 Å (6 O), Zn at 2.26 Å (5 O), In at 2.55 Å (6 O)", "hydrogen_is": "a hydroxyl", "hydrogen": [{"nearest_O_Å": 0.984, "next_O_Å": 1.83, "between_those_O_Å": 2.79, "nearest_O's_metals": "Zn at 2.03 Å (4 O), Zn at 2.05 Å (5 O), In at 2.32 Å (6 O)", "Bader_charge_e": 0.6}], "H's_wavenumbers_cm⁻¹": [3353, 1111, 886], "film's_change": {"furthest_move": "Zn by 3.56 Å", "move_over_0.5_Å": "4 Zn and 3 O", "bonds_broken": "7 Zn–O", "bonds_made": "7 Zn–O"}, "formation_energy_eV": {"r²SCAN": -1.77}, "notes": ["Here or in a minimum beside it the film itself has relaxed for good, for which 0.27 eV, from the search, was added to every method's energy."]}], "lowest_H⁻_at_charge_−1,_from_170_starts": [{"hydrogen_is": "H on metal", "hydrogen": [{"nearest_O_Å": 2.569, "its_metals": "Zn at 1.77 Å (3 O), Zn at 1.89 Å (4 O), In at 2.03 Å (5 O)", "Bader_charge_e": -0.5}], "H's_wavenumbers_cm⁻¹": [1422, 948, 578], "film's_change": {"furthest_move": "Zn by 1.40 Å", "move_over_0.5_Å": "1 Zn and 1 O", "bonds_broken": "1 In–O and 3 Zn–O", "bonds_made": "1 Zn–O"}, "formation_energy_eV": {"r²SCAN": 0.96, "HSE06": 0.87, "DD-PBE0": 0.57, "HISS": 0.39, "HSE06, relaxed": 0.85}}, {"hydrogen_is": "H on metal", "hydrogen": [{"nearest_O_Å": 2.671, "its_metals": "Zn at 1.69 Å (3 O), Zn at 1.71 Å (3 O)", "Bader_charge_e": -0.46}], "H's_wavenumbers_cm⁻¹": [1494, 1011, 571], "film's_change": {"furthest_move": "O by 2.19 Å", "move_over_0.5_Å": "3 O and 1 Zn", "bonds_broken": "1 In–O and 5 Zn–O", "bonds_made": "1 In–O and 2 Zn–O"}, "formation_energy_eV": {"r²SCAN": 1.27, "HSE06": 1.21, "DD-PBE0": 0.9, "HISS": 0.74, "HSE06, relaxed": 1.16}}], "level_(+1/−1)_with_H⁻_alone_at_−1,_from_the_conduction_edge_eV": {"r²SCAN": 1.38, "HSE06": 1.23, "DD-PBE0": 0.94, "HISS": 0.77, "HSE06, relaxed": 1.21}, "methods_agree_on_its_sign": true, "lowest_hydroxyls_beside_two_trapped_electrons_at_charge_−1,_from_405_starts": [{"hydrogen_is": "a hydroxyl", "hydrogen": [{"nearest_O_Å": 1.002, "next_O_Å": 1.64, "between_those_O_Å": 2.59, "nearest_O's_metals": "Zn at 2.08 Å (4 O), In at 2.25 Å (5 O), In at 2.39 Å (6 O)", "Bader_charge_e": 0.6}], "trapped_electrons": {"of_the_highest_filled_level": "In with 4 O has 20% (and gains 0.69 e), In with 4 O has 12% (and gains 0.41 e)", "closest_of_those_metals": "In–In at 2.67 Å, against 3.07 in the perfect film"}, "H's_wavenumbers_cm⁻¹": [2970, 1113, 1070], "film's_change": {"furthest_move": "O by 2.64 Å", "move_over_0.5_Å": "5 O, 2 Zn and 1 In", "bonds_broken": "3 In–O and 4 Zn–O", "bonds_made": "1 In–O and 4 Zn–O"}, "atoms_within_3.5_Å_xyz": "H 0.00 0.00 0.00; O 0.65 -0.33 -0.69; O -1.43 0.48 0.63; In -0.90 -1.34 -1.98; Zn 1.40 -2.16 -0.03; In -1.49 2.01 -0.87; In 2.28 1.38 -1.06; Zn -2.70 -0.97 0.40; O 0.42 2.40 -1.56; In 1.56 0.15 2.44; O 2.15 1.70 1.03; O -0.27 -3.00 -0.62; O 2.56 -1.46 1.36; O -1.38 0.44 -2.91; O 0.08 1.58 2.97; Zn 0.33 1.30 -3.21", "formation_energy_eV": {"r²SCAN": 0.11, "HSE06": -0.09, "DD-PBE0": -0.39, "HISS": -0.44, "HSE06, relaxed": -0.11}, "notes": ["The film doesn't go back once this form is undone, but in r²SCAN stays 0.12 eV over where it began, which could hide a gain of its own."]}], "that_level_with_the_lower_of_H⁻_and_a_hydroxyl_beside_two_trapped_electrons_eV": {"r²SCAN": 0.95, "HSE06": 0.75, "DD-PBE0": 0.46, "HISS": 0.36, "HSE06, relaxed": 0.73}, "methods_agree_on_that_one's_sign": true, "notes": ["The defect was undone at 80 minima of charge +1, and gains of up to 0.27 eV were added back at 33 of all 394."], "run_times": ["rough r²SCAN relaxations of a search, in our DFT code, 46 runs (163 atoms): 92 to 744 s each on 8 vCPUs (AMD EPYC, Intel Xeon).", "rough r²SCAN relaxations of a search, in our DFT code, 29 runs (162 to 163 atoms): 11 to 96 s each on one H200.", "r²SCAN single points at the search's sites, with the search for lower states, in our DFT code, 4 runs (163 atoms): 76 to 95 s each on one H200.", "r²SCAN single points at the search's sites, with the search for lower states, in our DFT code (163 atoms): 13 s on one H100.", "r²SCAN relaxation and single point, in our DFT code, 8 runs (162 to 163 atoms): 12 to 18 s each on one H200.", "single points in HSE06, DD-PBE0, HISS, with the search for lower states, in our DFT code, 20 runs (162 to 163 atoms): 38 to 61 s each on one H200.", "HSE06 relaxation and single point, in our DFT code, 8 runs (162 to 163 atoms): 21 to 30 s each on one H200.", "single points in r²SCAN, HSE06, DD-PBE0, HISS, with the search for lower states, in our DFT code (162 atoms): 127 s on one H200.", "single points in HSE06, with the search for lower states, in our DFT code (162 atoms): 40 s on one H200.", "the whole cell's rough r²SCAN force constants, by finite differences, in our DFT code, 17 runs (163 atoms): 120 to 165 s each on one H200.", "r²SCAN saddle search and single point, in our DFT code, 12 runs (163 atoms): 13 to 21 s each on one H200.", "HSE06 saddle search and single point, in our DFT code, 12 runs (163 atoms): 28 to 43 s each on one H200.", "the molecule H₂ in each method, in our DFT code (2 atoms): 56 s on one H200.", "r²SCAN relaxation and single point, in our DFT code, 5 runs (162 to 163 atoms): 171 to 606 s each on 8 vCPUs (AMD EPYC, Intel Xeon).", "single points in HSE06, DD-PBE0, HISS, with the search for lower states, in our DFT code, 7 runs (163 atoms): 36 to 67 s each on one H100.", "HSE06 relaxation and single point, in our DFT code, 4 runs (163 atoms): 21 to 33 s each on one H100.", "the whole cell's rough r²SCAN force constants, by finite differences, in our DFT code, 6 runs (163 atoms): 135 to 180 s each on one H100.", "r²SCAN saddle search and single point, in our DFT code, 3 runs (163 atoms): 159 to 615 s each on 8 vCPUs (AMD EPYC, Intel Xeon).", "HSE06 saddle search and single point, in our DFT code, 3 runs (163 atoms): 30 to 34 s each on one H100.", "r²SCAN force constants by finite differences, in our DFT code, 7 runs (163 atoms): 15 to 18 s each on one H200.", "r²SCAN force constants by finite differences, in our DFT code, 4 runs (163 atoms): 330 to 600 s each on 8 vCPUs (AMD EPYC, Intel Xeon).", "rough r²SCAN relaxations of a search, in our DFT code, 107 runs (162 to 163 atoms): 142 to 3,670 s each on 4 vCPUs (AMD EPYC, Intel Xeon)."]}